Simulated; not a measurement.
{"series": "Al through openings in monolayer 1H-MoTe₂", "what_changes": "the opening", "about": "These values are gathered from the members' own records, and the series may have further members that aren't given here. A pair of members is compared in the methods that have both. The methods disagree on it if two put it in opposite orders, each by more than any stated margin, and it's otherwise too close to tell if one is within that margin. Signs are counted likewise. A percentage is null where the mean size is within the margin. Agreement between methods doesn't show that they're right.", "quantities": [{"quantity": "the barrier for one neutral atom to pass through, from where it lands on the upper face (0 where it falls into the opening; a low one can hide a deep trap, as it leaves out the energy to get away), in eV", "methods_and_checks": ["Plane-wave PAW DFT in our DFT code, on a neutral, free-standing sheet. r²SCAN+rVV10 (in TaS₂ and NbS₂, rev-vdW-DF2) relaxed the minima and paths, which the learned potential PET-MAD-S 1.6 proposed, and the other functionals are single points at its structures. The barriers are unchecked, as we found no measured one for a metal's passage through a known opening. Against related measurements, mostly on supported sheets or bulk crystals, r²SCAN+rVV10 missed two of our marks. Taking a top under the free atom's energy plus 0.3 eV as passable, it gave 4 of 5 reported outcomes (3 of them inferred with DFT's help), but not the only one that was blocked, Au at bilayer silica. For K on graphene it gave a binding 46% (0.46 eV) stronger, and a height just over 7% lower, than those on graphite, against marks of 25% and 7%. It met our marks on 6 bond lengths in graphene's holes (1.2% off on average; 4 are EXAFS fits of N-doped carbon powders) and on adatoms' sites and magnetism (5 of 6 right, but not Co's site). The search can miss a lower path or minimum. A second one, with other random starts and twice the effort, moved 5 of 58 random cases' barriers by over 0.1 eV: one down by 0.4 eV (53%), and four up by 8 to 14%. Another learned potential led DFT to a barrier over 0.1 eV lower in 2 of 27 (by 4 to 5%), and to such a deeper minimum in 1 of 28 (by 7% of its binding). Cells about twice as large moved 10 barriers by 0.05 eV on average (1.5% of their mean, but 45% of the smallest), and their binding energies by up to 7%, though the cases that depend most on the k-mesh weren't among them. In 4 cases VASP, on the same structures, differed by up to 0.02 eV in the barrier (at most 8%) and up to 0.13 eV in the binding energy (29% of that one)."], "members": [{"member": "O in place of one Te of the upper face", "r²SCAN+rVV10": 2.4, "HSE06+rVV10": 2.58, "rev-vdW-DF2": 2.59, "RPBE": 2.27}, {"member": "no defect", "note": "A trap lies on the path, out of which the atom has to climb about 2.1 eV in r²SCAN+rVV10, more than the barrier from above.", "r²SCAN+rVV10": 1.46, "HSE06+rVV10": 1.64, "rev-vdW-DF2": 1.6, "RPBE": 1.54}, {"member": "one Mo vacancy", "note": "From above the atom relaxes as far as it does from below, so no barrier was found on the way in. What holds it back is the depth of its minimum. Another drop stopped further out, at a height of 3.7 Å and 3.3 eV higher in r²SCAN+rVV10, and the hop in from there wasn't climbed. In r²SCAN+rVV10 the opening holds the atom 4.0 eV more tightly than the perfect sheet does, so getting away costs more than passing.", "r²SCAN+rVV10": 0.0}, {"member": "one Te vacancy in the upper face", "r²SCAN+rVV10": 3.22, "HSE06+rVV10": 3.51, "rev-vdW-DF2": 3.19, "RPBE": 3.06}, {"member": "two Te vacancies, one in each face and as close as they can be", "note": "From above the atom can stop at a height of 2.0 Å, but a way that never rises more than 0.1 eV above that leads on to a minimum that is 0.15 eV lower, in r²SCAN+rVV10 on the coarser k-mesh. So that minimum is taken as the landing. A trap lies on the path, out of which the atom has to climb about 1.0 eV in r²SCAN+rVV10, more than the barrier from above. In r²SCAN+rVV10 the opening holds the atom 2.1 eV more tightly than the perfect sheet does, so getting away costs more than passing. The finer k-mesh moved r²SCAN+rVV10's barrier from 0.29 to 0.35 eV, so it probably depends on the cell's size too.", "r²SCAN+rVV10": 0.35, "HSE06+rVV10": 0.26, "rev-vdW-DF2": 0.37, "RPBE": 0.36}], "agreement": {"margin": 0.1, "all methods": {"on_each_member's_sign": {"agree": 4, "disagree": 0}, "on_each_pair's_order": {"agree": 6, "disagree": 0}}, "HSE06+rVV10 against r²SCAN+rVV10": {"on_each_member's_sign": {"agree": 4, "disagree": 0}, "on_each_pair's_order": {"agree": 6, "disagree": 0}, "mean_difference": 0.14, "mean_absolute_difference_as_percent_of_the_mean_size": 10.0, "mean_absolute_difference_in_changes_between_members_as_percent_of_their_mean_size": 11.9}, "rev-vdW-DF2 against r²SCAN+rVV10": {"on_each_member's_sign": {"agree": 4, "disagree": 0}, "on_each_pair's_order": {"agree": 6, "disagree": 0}, "mean_difference": 0.08, "mean_absolute_difference_as_percent_of_the_mean_size": 5.1, "mean_absolute_difference_in_changes_between_members_as_percent_of_their_mean_size": 8.2}, "RPBE against r²SCAN+rVV10": {"on_each_member's_sign": {"agree": 4, "disagree": 0}, "on_each_pair's_order": {"agree": 6, "disagree": 0}, "mean_difference": -0.05, "mean_absolute_difference_as_percent_of_the_mean_size": 5.1, "mean_absolute_difference_in_changes_between_members_as_percent_of_their_mean_size": 9.0}}}, {"quantity": "the atom's binding energy in the deepest minimum that was found at the opening with the sheet's atoms in their places, from the free atom (positive where it binds), in eV", "methods_and_checks": ["Plane-wave PAW DFT in our DFT code, on a neutral, free-standing sheet. r²SCAN+rVV10 (in TaS₂ and NbS₂, rev-vdW-DF2) relaxed the minima and paths, which the learned potential PET-MAD-S 1.6 proposed, and the other functionals are single points at its structures. The barriers are unchecked, as we found no measured one for a metal's passage through a known opening. Against related measurements, mostly on supported sheets or bulk crystals, r²SCAN+rVV10 missed two of our marks. Taking a top under the free atom's energy plus 0.3 eV as passable, it gave 4 of 5 reported outcomes (3 of them inferred with DFT's help), but not the only one that was blocked, Au at bilayer silica. For K on graphene it gave a binding 46% (0.46 eV) stronger, and a height just over 7% lower, than those on graphite, against marks of 25% and 7%. It met our marks on 6 bond lengths in graphene's holes (1.2% off on average; 4 are EXAFS fits of N-doped carbon powders) and on adatoms' sites and magnetism (5 of 6 right, but not Co's site). The search can miss a lower path or minimum. A second one, with other random starts and twice the effort, moved 5 of 58 random cases' barriers by over 0.1 eV: one down by 0.4 eV (53%), and four up by 8 to 14%. Another learned potential led DFT to a barrier over 0.1 eV lower in 2 of 27 (by 4 to 5%), and to such a deeper minimum in 1 of 28 (by 7% of its binding). Cells about twice as large moved 10 barriers by 0.05 eV on average (1.5% of their mean, but 45% of the smallest), and their binding energies by up to 7%, though the cases that depend most on the k-mesh weren't among them. In 4 cases VASP, on the same structures, differed by up to 0.02 eV in the barrier (at most 8%) and up to 0.13 eV in the binding energy (29% of that one)."], "members": [{"member": "O in place of one Te of the upper face", "r²SCAN+rVV10": 2.71, "HSE06+rVV10": 3.04, "rev-vdW-DF2": 2.51, "RPBE": 1.89}, {"member": "no defect", "note": "In its deepest minimum the guest has taken the site of one Mo, which it has pushed 1.8 Å away. That minimum still counts, as that atom keeps at least half of its bonds.", "r²SCAN+rVV10": 2.01, "HSE06+rVV10": 2.56, "rev-vdW-DF2": 1.57, "RPBE": 1.15}, {"member": "one Mo vacancy", "r²SCAN+rVV10": 5.45, "HSE06+rVV10": 5.78, "rev-vdW-DF2": 4.93, "RPBE": 4.62}, {"member": "one Te vacancy in the upper face", "r²SCAN+rVV10": 4.03, "HSE06+rVV10": 4.44, "rev-vdW-DF2": 3.67, "RPBE": 3.16}, {"member": "two Te vacancies, one in each face and as close as they can be", "note": "In its deepest minimum the guest has taken the site of one Mo, which it has pushed 2.0 Å away. That minimum still counts, as that atom keeps at least half of its bonds. The finer k-mesh moved r²SCAN+rVV10's barrier from 0.29 to 0.35 eV, so it probably depends on the cell's size too.", "r²SCAN+rVV10": 3.58, "HSE06+rVV10": 4.31, "rev-vdW-DF2": 3.14, "RPBE": 2.66}], "agreement": {"margin": 0.1, "all methods": {"on_each_member's_sign": {"agree": 5, "disagree": 0}, "on_each_pair's_order": {"agree": 10, "disagree": 0}}, "HSE06+rVV10 against r²SCAN+rVV10": {"on_each_member's_sign": {"agree": 5, "disagree": 0}, "on_each_pair's_order": {"agree": 10, "disagree": 0}, "mean_difference": 0.47, "mean_absolute_difference_as_percent_of_the_mean_size": 13.2, "mean_absolute_difference_in_changes_between_members_as_percent_of_their_mean_size": 12.4}, "rev-vdW-DF2 against r²SCAN+rVV10": {"on_each_member's_sign": {"agree": 5, "disagree": 0}, "on_each_pair's_order": {"agree": 10, "disagree": 0}, "mean_difference": -0.392, "mean_absolute_difference_as_percent_of_the_mean_size": 11.0, "mean_absolute_difference_in_changes_between_members_as_percent_of_their_mean_size": 8.8}, "RPBE against r²SCAN+rVV10": {"on_each_member's_sign": {"agree": 5, "disagree": 0}, "on_each_pair's_order": {"agree": 10, "disagree": 0}, "mean_difference": -0.86, "mean_absolute_difference_as_percent_of_the_mean_size": 24.2, "mean_absolute_difference_in_changes_between_members_as_percent_of_their_mean_size": 2.9}}}]}